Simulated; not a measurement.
{"formula": "Fe5NiAl6", "space_group": "Cmmm", "property": "plasma frequency and Fermi velocity", "method": {"name": "r²SCAN", "program": "The DFT code and BoltzTraP2 26.3.1", "known_error": "In our tests on 28 metals, its plasma frequencies missed the measured ones by 13% in the median and were mostly too high, most of all in the magnets Fe and FeSn, at 1.7 and 2.6 times the measured."}, "notes": ["BoltzTraP2 interpolated the bands from 1463 irreducible k-points. The sums over the Fermi surface are at 300 K, without spin–orbit coupling. The plasma frequency is Drude's, unscreened. All electrons are taken to have one mean free path λ, which isn't calculated. Correlations that make electrons heavier are left out.", "These are the figures of the magnetic order that is given, and can change much with that order.", "The remaining notes are on the crystal's structure and ground state.", "r²SCAN puts the magnetic metals Cr, Fe and Co too low in energy beside many of their compounds, so one that has been made can seem unstable, most of all where that element is among its competing phases.", "r²SCAN can give a metal moments that are too large, or that the real one lacks, and can choose the wrong order."], "caution": "The crystal's structure or ground state is in some doubt; see the notes after the results.", "structure": {"cell": {"a": 3.782, "b": 11.419, "c": 6.991}, "sites": [["Fe", "2a", 0, 0, 0], ["Fe", "4i", 0, 0.3349, 0], ["Fe", "4j", 0, 0.3338, 0.5], ["Ni", "2d", 0, 0, 0.5], ["Al", "4l", 0, 0.5, 0.2622], ["Al", "8n", 0, 0.1661, 0.2581]], "relaxed_in": "r²SCAN", "starting_structure": "a calculated one from the Alexandria database"}, "values": {"plasma_frequency_eV": 2.64, "rms_fermi_velocity_1e5_m_per_s": 2.85, "resistivity_times_mean_free_path_1e-16_ohm_m2": 21.7, "lowest_plasma_frequency_eV": 2.54, "highest_plasma_frequency_eV": 2.82, "resistivity_times_mean_free_path_along_best_axis_1e-16_ohm_m2": 19.5, "resistivity_times_mean_free_path_along_worst_axis_1e-16_ohm_m2": 23.6, "spin_polarisation_of_current_percent": -15}, "ground_state": {"method": "r²SCAN", "program": "dft", "energy_above_hull_meV_per_atom": 44, "magnetic_order": "ferrimagnetic"}, "notes_on_the_results": {"notes": ["The plasma frequency is 2.82 eV along c, 2.57 along a and 2.54 along b, with a root mean square of 2.64.", "The resistivity times λ is 19.5 × 10⁻¹⁶ Ω m² along c, 22.6 along b and 23.6 along a, with a harmonic mean of 21.7.", "The mean plasma frequency is 1.72 eV for the majority spin and 2.01 eV for the minority spin, which add in squares. In these sums the two spins have 0.22 and 0.19 states per eV and atom, with root-mean-square velocities of 2.53 and 3.19 × 10⁵ m/s. With one relaxation time, the current's spin polarisation is 15%, in favour of the minority spin.", "The remaining notes are on the crystal's structure and ground state.", "The crystal's relaxation moved far from the starting structure."]}, "run_times": {"this_property": ["r²SCAN single point with band energies, 9 runs (12 atoms, 540 k-points, spin-polarised): from 14 s (bands at 99 k-points) to 32 s (bands at 320 k-points) on 16 vCPUs (AMD EPYC), summing to 3.9 min.", "BoltzTraP2, band interpolation and Boltzmann transport, 4 runs (12 atoms, 13 bands): from 4 s (99 irreducible k-points) to 15 s (1,463 irreducible k-points) on 4 vCPUs (Intel Xeon), summing to 30 s.", "Together these used 64 vCPU-minutes."]}}